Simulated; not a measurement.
{"formula": "Eu2AmMoO6", "space_group": "P-1", "property": "orbital make-up of the electronic states", "method": {"name": "r²SCAN+U (U = 2.7 eV on Mo), with Löwdin's projections of the states", "program": "our DFT code", "known_error": "In our tests on eleven compounds of Cr to Ni, VASP's U, which acts on other orbitals than our DFT code's, gave the d states 1 to 9 points more of the valence edge, in one made the lowest empty state another band's, and moved the d states' centre up by up to 0.4 eV and the anion's p down by up to 0.6 in the five where those were compared, while another choice of orbitals often changes a share by 10 to 60% of itself."}, "notes": ["Our DFT code projects the states on free atoms' orbitals, made orthogonal by Löwdin's method, and our own script averages over energy, so counts and shares are approximate.", "A shell's centre is the mean energy of the middle 80% of its filled states, over all its element's atoms, and its marks are the means around their 10% and 90% points. Its count includes its share of the bonds, so a formally empty shell has one too.", "What a shell has below the lowest energy that is counted, as in the 2s bands of N, O and F, is left out, so its count can be short.", "Energies are from the Fermi level, and states are counted down to −12 eV. A shell may have gaps between its marks, so its centre is a mean and needn't be a level. Weight in a distant band can pull a mark far out, and the centre too.", "The U lowers the filled states of the shell that it acts on and raises the empty ones, so these figures depend on its size.", "In reality the 5f states of Am are much changed by spin–orbit coupling and by correlation, which are left out, so their figures are only a rough guide.", "Densities of states are of both spins, and are converged to about 5%, except beside narrow peaks and in dips. Those at the Fermi level are averaged over about 0.1 eV, so beside a steep edge they take in its tail.", "The rest of the states lies in shells that aren't named, such as most elements' outer s, or in no orbital, as between the atoms. Most metals' empty p shells aren't projected on, so their neighbours' counts and shares take in part of that weight.", "The d shells of Eu and Am are wide enough to take in part of the neighbours' states, so their weight in the filled states and at the Fermi level can be too high.", "These states are calculated without spin–orbit coupling, which would split Eu 4f.", "The remaining notes are on the crystal's structure and ground state.", "Nearly all the compounds of Am from which the hull is built are copies of like elements' compounds, so a missing competing phase is likelier than usual.", "r²SCAN can make the volume of a compound of divalent Eu 5% too small.", "A partly filled 5f shell has several states in r²SCAN, and a calculation can end in one that is up to 0.1 eV per atom above the lowest, with another gap and another ranking of the magnetic orders. In our tests against measurement, r²SCAN bound trivalent americium too weakly, by about 0.8 eV for each Am atom, and tetravalent by 0.4. So it can make americium divalent where it really isn't.", "The ground state's moments on americium are the spins alone, without the orbital moments that spin–orbit coupling brings. In trivalent americium, the usual kind, the orbital moment cancels the spin, so americium may really have no moment.", "r²SCAN+U can choose the wrong magnetic order, or give one to a crystal that really has none.", "With a U, an order of the d orbitals can distort a crystal far more than it really does."], "caution": "The crystal's structure or ground state is in some doubt; see the notes after the results.", "structure": {"cell": {"a": 5.733, "b": 5.825, "c": 5.902, "alpha": 90.69, "beta": 118.99, "gamma": 119.18}, "sites": [["Eu", "2i", 0.4879, 0.2597, 0.7193], ["Am", "1a", 0, 0, 0], ["Mo", "1g", 0, 0.5, 0.5], ["O", "2i", 0.1398, 0.8166, 0.3502], ["O", "2i", 0.1431, 0.3337, 0.3226], ["O", "2i", 0.4584, 0.711, 0.8461]], "relaxed_in": "r²SCAN+U (U = 2.7 eV on Mo)", "starting_structure": "a guess, made by putting other elements into another crystal's structure, with its cell estimated from like compounds, by learned potentials and a fit to DFT's volumes"}, "values": {"filled_shells": {"Eu 5d": {"electrons_per_atom": 0.9, "centre_eV": -4.56, "lower_mark_eV": -6.1, "upper_mark_eV": -2.2}, "Eu 4f": {"electrons_per_atom": 6.6, "centre_eV": -0.53, "lower_mark_eV": -0.9, "upper_mark_eV": -0.2}, "Am 6d": {"electrons_per_atom": 1.3, "centre_eV": -4.89, "lower_mark_eV": -6.3, "upper_mark_eV": -2.8}, "Am 5f": {"electrons_per_atom": 6.2, "centre_eV": -1.19, "lower_mark_eV": -3.6, "upper_mark_eV": -0.3}, "Mo 4d": {"electrons_per_atom": 3.8, "centre_eV": -4.4, "lower_mark_eV": -6.5, "upper_mark_eV": -0.8}, "O 2p": {"electrons_per_atom": 4.8, "centre_eV": -4.32, "lower_mark_eV": -6.0, "upper_mark_eV": -2.9}}, "states_at_the_fermi_level_per_eV_per_atom": 0.75, "mean_states_per_eV_per_atom_in_ranges_from_the_fermi_level": {"−1.5 to 0 eV": 1.34, "−0.3 to 0 eV": 0.94, "0 to 0.3 eV": 0.35, "0 to 1.5 eV": 0.2}, "shares_at_the_fermi_level_percent": {"Eu 4f": 74, "Am 5f": 13, "O 2p": 7, "Mo 4d": 3, "Eu 5d": 1, "the rest": 1}, "states_at_the_fermi_level_per_eV_per_atom_of_its_element": {"Eu 5d": 0.051, "Eu 4f": 2.77, "Am 6d": 0.024, "Am 5f": 0.97, "Mo 4d": 0.25, "O 2p": 0.088}}, "ground_state": {"method": "r²SCAN+U", "program": "our DFT code", "energy_above_hull_meV_per_atom": 76, "magnetic_order": "ferromagnetic"}, "notes_on_the_results": {"notes": ["Within 1.5 eV of the Fermi level the density of states, per eV and atom and averaged over about 0.1 eV, is highest (2.73) at −0.40 eV. It stays above half of that from −0.88 to −0.23 eV. Within 1.5 eV of the Fermi level it is lowest (0.000) at +1.45 eV.", "The remaining notes are on the crystal's structure and ground state.", "The crystal's relaxation began in space group I4/m with 10 atoms in the primitive cell, and didn't keep that symmetry.", "One compound that might be among its lowest competing phases, Eu₄Mo₄O₁₁ (from the Materials Project, space group Pbam, with 76 atoms in its primitive cell), went uncalculated, so the energy above the hull may be too low.", "The electrons with a U may settle in several states, and this is the lowest that a search found in this cell.", "r²SCAN puts europium's filled 4f states too high, which often closes a gap, and then makes its magnetic order unreliable. In that functional the crystal's electrons nearly fill whole bands, so the real one may well be a semiconductor. r²SCAN puts the filled 5f levels of americium too high and the empty ones too low, which can close a gap, and then makes its magnetic order unreliable."]}, "run_times": {"this_property": ["Our DFT code, r²SCAN+U single point with density of states (10 atoms, 504 k-points, 3,136-point k-mesh for the density of states, spin-polarised): 4.8 min on 16 vCPUs (Intel Xeon)."]}}